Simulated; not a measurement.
{"formula": "LiVO(AsO4)", "space_group": "Pnma", "property": "altermagnetism and spin splitting", "method": {"name": "r²SCAN+U (U = 1 eV on V)", "program": "dft", "known_error": "Its classing of a given order agreed with a second analysis for all 137 antiferromagnets in our tests, so it is as sure as the calculated order and structure."}, "notes": ["These values belong to the calculated collinear order, which may well not be the real one, and another order would have others.", "The remaining notes are on the crystal's structure and ground state.", "r²SCAN+U can choose the wrong magnetic order, or give one to a crystal that really has none.", "A U can give moments to a compound with one d electron that really has none, as it does the metal SrVO₃, and VO₂, whose ions really pair."], "structure": {"cell": {"a": 7.525, "b": 6.472, "c": 7.457}, "sites": [["Li", "4a", 0, 0, 0], ["V", "4c", 0.1723, 0.25, 0.2739], ["As", "4c", 0.3758, 0.25, 0.874], ["O", "4c", 0.0626, 0.25, 0.5055], ["O", "4c", 0.1885, 0.25, 1.0009], ["O", "4c", 0.3828, 0.25, 0.3313], ["O", "8d", 0.1266, 0.5451, 0.2346]], "relaxed_in": "r²SCAN+U (U = 1 eV on V)", "starting_structure": "a measured one from the Crystallography Open Database"}, "values": {"is_altermagnet": false, "largest_spin_moment_within_a_sphere_μB": 0.72, "best_other_order_less_best_altermagnet_meV_per_magnetic_atom": -3.4}, "ground_state": {"method": "r²SCAN+U", "program": "dft", "energy_above_hull_meV_per_atom": 0, "magnetic_order": "antiferromagnetic"}, "notes_on_the_results": {"notes": ["In the calculated order, spins are parallel out to 3.78 Å, and opposed in all of the V–V pairs at 5.07 Å and in all at 5.35 Å. The real crystal's pattern can be another.", "It isn't an altermagnet, since an inversion takes one spin's atoms to the other's, which makes the two spins' bands the same at every k-point. Of the orders that were searched, the best altermagnet lies 3.4 meV per V higher. That compares the best order of each sort on the structure and k-points of the search's rougher runs, and so leaves out what each gains by relaxing."]}}